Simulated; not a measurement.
{"material": "amorphous P₁O₂.₁₄N₀.₂₄ on monolayer MoS₂", "family": "amorphous insulators on monolayer channels", "design": {"channel": "MoS2", "host": "P", "guest": null, "share": 0.1, "nitrogen": 0.1}, "what": "band alignment of amorphous P₁O₂.₁₄N₀.₂₄ and monolayer MoS₂, as the mean of 16 stacks", "method": "A stack is periodic, with one perfect trigonal prismatic sheet of 12 formula units between the two faces of a film of the insulator. The film was melted and quenched alone by the learned potential PET-MAD, with every mass set to 25 u, and four hydrogens on each face, which extra anions balance (two H₂O in an oxide). Restraints kept it within 21 Å, the anions apart, and each hydrogen on an anion near its face. That potential, with D3's dispersion, laid the sheet on the film and set the stack's height. Then r²SCAN+rVV10 relaxed its atoms for up to about eight steps at Γ, and r²SCAN at one other k-point lined up the sheet and the film's middle by the potentials at their atoms. The insulator's edges are medians over 4 cells of the glass alone, which PET-MAD quenched and r²SCAN relaxed. They are from PBE0 with 1/ε∞ of exact exchange, in one snapshot of PET-MAD's zero-point and 300 K vibrations. The sheet is cut from the 2H crystal, as r²SCAN+rVV10 relaxes that. Its edges are the free sheet's in HSE06, each moved as spin–orbit coupling moves r²SCAN's. The code is our DFT code, but for the crystal, the spin–orbit shifts and the glass's ε∞, which are VASP's. The optical permittivity is from r²SCAN in VASP.", "check_against_measurements": {"summary": "This method failed its check, against 20 barriers for holes by photoemission on MoS₂ and WS₂ of one or more layers. A change of insulator was 1.31 eV off (root mean square), where 0.5 was allowed and predicting no change gives 1.28. The values were 1.0 eV off, and the worst, one each of TiO₂ and ZnO, 2.5 eV. Three changes of channel on silica were 0.95 eV off, against 0.57. Six conduction edges by internal photoemission were from 0.4 eV too low to 1.4 eV too high. These figures are from before hydrogen was tethered to the anions in the melt. The channel's gap, which the barrier for electrons subtracts, is unchecked, as are the density, the permittivity and the bonds.", "properties": {}}, "caveats": ["The barriers rest on the dipoles of the film's faces, which the potential and the assumed amount of hydrogen set, and the standard errors leave that out. The potential feels no long-range field, and nothing keeps a film unpolarised. So a stack's barriers are for the film's middle, between faces whose own can differ by 2 eV. An insulator that is grown on a sheet may meet it quite differently, and its screening of the sheet's gap isn't included.", "A stack has a gap if r²SCAN gives it over 0.3 eV at its one k-point. The others are averaged in, and the mean is unsound if they are the majority.", "By our own rule, a cell is partly crystallised if its cations' strongest Bragg peak is over half a perfect crystal's. Glassy ones have 0.15 to 0.4 of it, and some lie between.", "The hybrid's gaps of these glasses can miss those of real films by about 2 eV either way. Silica's is 9.9 eV against a measured 8.9 (Afanas'ev and Stesmans, 2000).", "The quick quench leaves defects in some films, such as molecules of water, or silicon with under four anions."], "percent_of_stacks_with_a_gap": 43.75, "channel_gap_ev": 2.088, "values": {"electron_barrier_ev": null, "hole_barrier_ev": null, "insulator_gap_ev": 8.677, "density_g_cm3": 1.888, "optical_permittivity": 2.033}, "standard_errors_of_sampling": {"electron_barrier_ev": 0.432, "hole_barrier_ev": 0.354, "insulator_gap_ev": 0.335, "density_g_cm3": 0.047, "optical_permittivity": 0.037}, "standard_deviation_between_stacks_ev": 1.36, "with_the_glass_edges_from": {"r2scan": {"electron_barrier_ev": null, "hole_barrier_ev": null}, "hse06": {"electron_barrier_ev": null, "hole_barrier_ev": null}, "dielectric_dependent_pbe0_at_rest": {"electron_barrier_ev": null, "hole_barrier_ev": null}}, "partly_crystallised_but_counted_with_the_rest": {"stacks": "0 of 16", "cells_of_the_glass": "0 of 4"}, "estimate_for_four_sheets": {"how": "No such stack was calculated. Four free sheets' edges are placed by the potentials at their outermost sheet's atoms, in the monolayer's line-up. They are from a 6×6 k-mesh, which can widen the gap by about 0.1 eV.", "electron_barrier_ev": null, "hole_barrier_ev": null, "channel_gap_ev": 1.541}, "definitions": "The barrier for holes is the channel's valence edge less the insulator's, and that for electrons is the insulator's conduction edge less the channel's. By our own rule, the glass's valence edge passes over one filled level for every 20 anions, which in oxides usually puts it 0.2 to 0.7 eV under the highest, and with nitrogen can put it further. Its conduction edge passes over up to as many empty levels that are spread over fewer than ten atoms.", "notes_on_the_results": {"why_null": "Most of this design's stacks have no gap, so charge can cross their interfaces and pin the line-up. The mean barriers are left null, as are those of each stack with no gap."}, "run_times": ["r²SCAN and HSE06 on the channel in our DFT code, 2 runs (3 to 12 atoms): 8 to 30 s each on 16 vCPUs (AMD EPYC, Intel Xeon).", "melt, quench and vibrations of the glass with PET-MAD, 6 runs (115 atoms): 1,892 to 2,780 s each on 4 vCPUs (AMD EPYC).", "r²SCAN relaxation of the glass in our DFT code, 4 runs (115 atoms): 360 to 850 s each on 16 vCPUs (AMD EPYC, Intel Xeon).", "levels of the glass in our DFT code, once with HSE06 and twice with dielectric-dependent PBE0, 4 runs (115 atoms): 270 to 405 s each on 16 vCPUs (AMD EPYC).", "r²SCAN relaxation of the glass in our DFT code, with no result, 2 runs: 661 to 1,967 s each on 16 vCPUs (AMD EPYC).", "melt and quench of the film with PET-MAD, 16 runs (137 atoms): 954 to 2,561 s each on 4 vCPUs (AMD EPYC, Intel Xeon).", "relaxation of the sheet on the film with PET-MAD and D3, 16 runs (173 atoms): 569 to 816 s each on 4 vCPUs (AMD EPYC).", "r²SCAN+rVV10 relaxation of the stack in our DFT code, 16 runs (173 atoms): 70 to 200 s each on 16 vCPUs (AMD EPYC, Intel Xeon)."]}